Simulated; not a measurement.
{"material": "Ge/Zn₀.₉₃₇₅Cd₀.₀₆₂₅Se on Ge(110)", "family": "junctions between semiconductors of different families", "design": {"substrate": "Ge", "face": "110", "first": "Ge", "second": "Zn0.9375Cd0.0625Se"}, "junction": "Ge/Zn₀.₉₃₇₅Cd₀.₀₆₂₅Se on Ge(110)", "substrate": "Ge", "face": "110", "method": "VASP. Each layer is strained to the substrate's lattice and relaxed in r²SCAN+rVV10. Its band edges are HSE06's, plus the shift that spin–orbit coupling gives the valence edge in r²SCAN. A superlattice of the two, relaxed in r²SCAN, lines them up. An alloy's conduction edge is the centre of its lowest unfolded valley. Its valence edge comes from the centre of its cell's three top levels, split again by the standard three-band formula, with its parents' calculated splitting under this strain and the cell's own strength of spin–orbit coupling.", "check_against_measurements": {"summary": "Against 14 measured junctions between families, the barrier for holes missed by 0.38 eV on average and by up to 0.75. Ten have germanium or its tin alloy as one side, six of them from one laboratory, and all ten steps came out too large in size. Only two join a III–V to a II–VI, and both came out about 0.2 eV too small. The other two, with silicon and copper chloride, came out 0.6 eV too small, and silicon-rich layers were left out of these rules after that was seen. Ten were measured on (001), where the offset depends on the interface's make-up, and all were calculated on (110). Barriers for electrons missed by 0.34 on average, their changes were no better than predicting none, and the gaps weren't scored.", "properties": {"barrier for holes": {"bar": "missed, with values 0.38 eV off on average against a bar of 0.34, though its error in a change is 0.17 where predicting no change has 0.49", "least_change_taken_as_resolved": "0.65 eV"}}, "failed": {"barrier for electrons": "an error in a change of 0.34 eV, against a bar of 0.17 and 0.33 for predicting no change"}}, "limits": "The atoms are at rest and the interfaces abrupt. Each layer is taken as coherent and uniform, whether or not it could be grown so. This method's gaps are mostly too small, by up to about 0.3 eV in cubic III–V compounds, 0.5 in cubic II–VI ones and 0.9 in ZnO, so it can close a narrow gap that is really open. Real interfaces between families mix and dope each other, which is left out. Against the centre of the top levels in cells of 256 atoms, in r²SCAN without spin–orbit coupling, an alloy's valence edge was mostly within 0.04 eV, but up to 0.12 too low in alloys of very unlike anions, whose highest, partly localised level lay up to 0.18 above it. The small cell also mixes the valleys, so the conduction edge can lie 0.3 eV above the cell's lowest level, and is then uncertain by about 0.1.", "definition": "A barrier is the step in energy that a carrier meets in passing from the first layer into the second, as the mean of the superlattice's two interfaces. For electrons it is the second layer's conduction edge less the first's, and for holes the first layer's valence edge less the second's.", "barriers_eV": {"HSE06": {"electrons": 0.015, "holes": 1.525}, "HSE06 with spin–orbit coupling": {"electrons": 0.015, "holes": 1.504}}, "alignment_as_calculated": "of type I, with both carriers in the first layer, though its smaller barrier is near enough to zero for the method's error to change the type", "first_layer": {"material": "Ge", "cell": "four atoms", "unstrained_a_by_Vegards_law_A": 5.65, "mean_strain_in_plane_percent": 0.0, "strain_along_growth_axis_percent": -0.0, "mean_tensile_stress_in_plane_GPa": -0.1, "mean_bond_lengths_A": {"Ge–Ge": 2.447}, "band_gap_eV": {"HSE06": 0.812, "HSE06 with spin–orbit coupling": 0.716}, "HSE06_valleys_above_conduction_edge_eV": {"L": [-0.0, -0.0, 0.0, 0.0], "Γ": [0.09], "Δ": [0.24, 0.24, 0.24], "X": [0.44, 0.44, 0.44]}, "r2SCAN_splitting_of_top_two_valence_bands_eV": 0.0, "structure_before_relaxing": {"cell_A": [[3.995, 0.0, 0.0], [0.0, 5.65, 0.0], [0.0, 0.0, 3.995]], "symbols": ["Ge", "Ge", "Ge", "Ge"], "positions_A": [[0.0, 0.0, 0.999], [0.0, 1.412, 2.996], [1.998, 2.825, 2.996], [1.998, 4.238, 0.999]]}, "structure_after_relaxing": {"cell_A": [[3.995, 0.0, 0.0], [0.0, 5.65, 0.0], [0.0, 0.0, 3.995]], "symbols": ["Ge", "Ge", "Ge", "Ge"], "positions_A": [[0.0, 0.0, 0.999], [0.0, 1.412, 2.996], [1.998, 2.825, 2.996], [1.998, 4.238, 0.999]]}}, "second_layer": {"material": "Zn0.9375Cd0.0625Se", "cell": "one special quasirandom structure of 32 atoms", "unstrained_a_by_Vegards_law_A": 5.676, "mean_strain_in_plane_percent": -0.46, "strain_along_growth_axis_percent": 0.35, "mean_tensile_stress_in_plane_GPa": -0.6, "mean_bond_lengths_A": {"Cd–Se": 2.596, "Zn–Se": 2.444}, "band_gap_eV": {"HSE06": 2.351, "HSE06 with spin–orbit coupling": 2.235}, "HSE06_valleys_above_conduction_edge_eV": {"Γ": [0.0], "L": [1.29, 1.29, 1.22, 1.22], "X": [1.45, 1.45, 1.41], "Δ": [1.57, 1.57, 1.52]}, "splitting_of_top_two_valence_bands_from_its_parents_under_this_strain_eV": 0.032, "small_cells_own_highest_level_above_the_valence_edge_eV": -0.002, "structure_before_relaxing": {"cell_A": [[7.99, 0.0, 0.0], [0.0, 11.3, 0.0], [0.0, 0.0, 8.049]], "symbols": ["Zn", "Se", "Zn", "Se", "Zn", "Se", "Zn", "Se", "Zn", "Se", "Zn", "Se", "Zn", "Se", "Zn", "Se", "Zn", "Se", "Zn", "Se", "Zn", "Se", "Zn", "Se", "Zn", "Se", "Zn", "Se", "Zn", "Se", "Cd", "Se"], "positions_A": [[0.0, 0.0, 1.006], [0.0, 1.412, 3.018], [1.998, 2.825, 3.018], [1.998, 4.238, 1.006], [0.0, 0.0, 5.031], [0.0, 1.412, 7.043], [1.998, 2.825, 7.043], [1.998, 4.238, 5.031], [0.0, 5.65, 1.006], [0.0, 7.062, 3.018], [1.998, 8.475, 3.018], [1.998, 9.888, 1.006], [0.0, 5.65, 5.031], [0.0, 7.062, 7.043], [1.998, 8.475, 7.043], [1.998, 9.888, 5.031], [3.995, 0.0, 1.006], [3.995, 1.412, 3.018], [5.993, 2.825, 3.018], [5.993, 4.238, 1.006], [3.995, 0.0, 5.031], [3.995, 1.412, 7.043], [5.993, 2.825, 7.043], [5.993, 4.238, 5.031], [3.995, 5.65, 1.006], [3.995, 7.062, 3.018], [5.993, 8.475, 3.018], [5.993, 9.888, 1.006], [3.995, 5.65, 5.031], [3.995, 7.062, 7.043], [5.993, 8.475, 7.043], [5.993, 9.888, 5.031]]}, "structure_after_relaxing": {"cell_A": [[7.99, 0.0, 0.0], [0.0, 11.3, 0.0], [0.0, 0.0, 8.055]], "symbols": ["Zn", "Se", "Zn", "Se", "Zn", "Se", "Zn", "Se", "Zn", "Se", "Zn", "Se", "Zn", "Se", "Zn", "Se", "Zn", "Se", "Zn", "Se", "Zn", "Se", "Zn", "Se", "Zn", "Se", "Zn", "Se", "Zn", "Se", "Cd", "Se"], "positions_A": [[0.026, 0.037, 1.017], [0.012, 1.435, 3.021], [1.998, 2.827, 3.021], [1.998, 4.204, 1.019], [0.026, 0.037, 5.024], [0.002, 1.415, 7.048], [1.998, 2.828, 7.048], [1.998, 4.204, 5.023], [0.015, 5.622, 1.029], [-0.001, 7.056, 3.021], [1.998, 8.477, 3.021], [1.998, 9.884, 1.004], [0.015, 5.622, 5.012], [0.101, 6.958, 7.048], [1.998, 8.477, 7.048], [1.998, 9.884, 5.037], [3.969, 0.037, 1.017], [3.983, 1.435, 3.021], [5.993, 2.828, 3.021], [5.993, 4.23, 1.01], [3.969, 0.037, 5.024], [3.994, 1.415, 7.048], [5.993, 2.83, 7.048], [5.993, 4.23, 5.032], [3.98, 5.622, 1.029], [3.996, 7.056, 3.021], [5.993, 8.477, 3.021], [5.993, 9.986, 1.112], [3.98, 5.622, 5.012], [3.894, 6.958, 7.048], [5.993, 8.486, 7.048], [5.993, 9.986, 4.929]]}}, "superlattice_before_relaxing": {"cell_A": [[7.99, 0.0, 0.0], [0.0, 11.3, 0.0], [0.0, 0.0, 32.091]], "symbols": ["Ge", "Ge", "Ge", "Ge", "Ge", "Ge", "Ge", "Ge", "Ge", "Ge", "Ge", "Ge", "Ge", "Ge", "Ge", "Ge", "Ge", "Ge", "Ge", "Ge", "Ge", "Ge", "Ge", "Ge", "Ge", "Ge", "Ge", "Ge", "Ge", "Ge", "Ge", "Ge", "Ge", "Ge", "Ge", "Ge", "Ge", "Ge", "Ge", "Ge", "Ge", "Ge", "Ge", "Ge", "Ge", "Ge", "Ge", "Ge", "Ge", "Ge", "Ge", "Ge", "Ge", "Ge", "Ge", "Ge", "Ge", "Ge", "Ge", "Ge", "Ge", "Ge", "Ge", "Ge", "Zn", "Se", "Zn", "Se", "Zn", "Se", "Zn", "Se", "Zn", "Se", "Zn", "Se", "Zn", "Se", "Zn", "Se", "Zn", "Se", "Zn", "Se", "Zn", "Se", "Zn", "Se", "Zn", "Se", "Zn", "Se", "Zn", "Se", "Cd", "Se", "Zn", "Se", "Zn", "Se", "Zn", "Se", "Zn", "Se", "Zn", "Se", "Zn", "Se", "Zn", "Se", "Zn", "Se", "Zn", "Se", "Zn", "Se", "Zn", "Se", "Zn", "Se", "Zn", "Se", "Zn", "Se", "Zn", "Se", "Cd", "Se"], "positions_A": [[7.99, 0.0, 0.999], [7.99, 1.412, 2.996], [1.998, 2.825, 2.996], [1.998, 4.238, 0.999], [7.99, 0.0, 4.994], [7.99, 1.412, 6.992], [1.998, 2.825, 6.992], [1.998, 4.238, 4.994], [7.99, 0.0, 8.989], [7.99, 1.412, 10.987], [1.998, 2.825, 10.987], [1.998, 4.238, 8.989], [7.99, 0.0, 12.984], [7.99, 1.412, 14.982], [1.998, 2.825, 14.982], [1.998, 4.238, 12.984], [7.99, 5.65, 0.999], [7.99, 7.062, 2.996], [1.998, 8.475, 2.996], [1.998, 9.888, 0.999], [7.99, 5.65, 4.994], [7.99, 7.062, 6.992], [1.998, 8.475, 6.992], [1.998, 9.888, 4.994], [7.99, 5.65, 8.989], [7.99, 7.062, 10.987], [1.998, 8.475, 10.987], [1.998, 9.888, 8.989], [7.99, 5.65, 12.984], [7.99, 7.062, 14.982], [1.998, 8.475, 14.982], [1.998, 9.888, 12.984], [3.995, 0.0, 0.999], [3.995, 1.412, 2.996], [5.993, 2.825, 2.996], [5.993, 4.238, 0.999], [3.995, 0.0, 4.994], [3.995, 1.412, 6.992], [5.993, 2.825, 6.992], [5.993, 4.238, 4.994], [3.995, 0.0, 8.989], [3.995, 1.412, 10.987], [5.993, 2.825, 10.987], [5.993, 4.238, 8.989], [3.995, 0.0, 12.984], [3.995, 1.412, 14.982], [5.993, 2.825, 14.982], [5.993, 4.238, 12.984], [3.995, 5.65, 0.999], [3.995, 7.062, 2.996], [5.993, 8.475, 2.996], [5.993, 9.888, 0.999], [3.995, 5.65, 4.994], [3.995, 7.062, 6.992], [5.993, 8.475, 6.992], [5.993, 9.888, 4.994], [3.995, 5.65, 8.989], [3.995, 7.062, 10.987], [5.993, 8.475, 10.987], [5.993, 9.888, 8.989], [3.995, 5.65, 12.984], [3.995, 7.062, 14.982], [5.993, 8.475, 14.982], [5.993, 9.888, 12.984], [0.026, 0.037, 16.998], [0.012, 1.435, 19.001], [1.998, 2.827, 19.001], [1.998, 4.204, 16.999], [0.026, 0.037, 21.005], [0.002, 1.415, 23.029], [1.998, 2.828, 23.029], [1.998, 4.204, 21.003], [0.015, 5.622, 17.01], [7.989, 7.056, 19.001], [1.998, 8.477, 19.001], [1.998, 9.884, 16.985], [0.015, 5.622, 20.993], [0.101, 6.958, 23.029], [1.998, 8.477, 23.029], [1.998, 9.884, 21.018], [3.969, 0.037, 16.998], [3.983, 1.435, 19.001], [5.993, 2.828, 19.001], [5.993, 4.23, 16.99], [3.969, 0.037, 21.005], [3.994, 1.415, 23.029], [5.993, 2.83, 23.029], [5.993, 4.23, 21.012], [3.98, 5.622, 17.01], [3.996, 7.056, 19.001], [5.993, 8.477, 19.001], [5.993, 9.986, 17.093], [3.98, 5.622, 20.993], [3.894, 6.958, 23.029], [5.993, 8.486, 23.029], [5.993, 9.986, 20.91], [0.026, 0.037, 25.053], [0.012, 1.435, 27.057], [1.998, 2.827, 27.057], [1.998, 4.204, 25.054], [0.026, 0.037, 29.06], [0.002, 1.415, 31.084], [1.998, 2.828, 31.084], [1.998, 4.204, 29.059], [0.015, 5.622, 25.065], [7.989, 7.056, 27.057], [1.998, 8.477, 27.057], [1.998, 9.884, 25.04], [0.015, 5.622, 29.048], [0.101, 6.958, 31.084], [1.998, 8.477, 31.084], [1.998, 9.884, 29.073], [3.969, 0.037, 25.053], [3.983, 1.435, 27.057], [5.993, 2.828, 27.057], [5.993, 4.23, 25.045], [3.969, 0.037, 29.06], [3.994, 1.415, 31.084], [5.993, 2.83, 31.084], [5.993, 4.23, 29.068], [3.98, 5.622, 25.065], [3.996, 7.056, 27.057], [5.993, 8.477, 27.057], [5.993, 9.986, 25.148], [3.98, 5.622, 29.048], [3.894, 6.958, 31.084], [5.993, 8.486, 31.084], [5.993, 9.986, 28.965]]}, "superlattice_after_relaxing": {"cell_A": [[7.99, 0.0, 0.0], [0.0, 11.3, 0.0], [0.0, 0.0, 32.091]], "symbols": ["Ge", "Ge", "Ge", "Ge", "Ge", "Ge", "Ge", "Ge", "Ge", "Ge", "Ge", "Ge", "Ge", "Ge", "Ge", "Ge", "Ge", "Ge", "Ge", "Ge", "Ge", "Ge", "Ge", "Ge", "Ge", "Ge", "Ge", "Ge", "Ge", "Ge", "Ge", "Ge", "Ge", "Ge", "Ge", "Ge", "Ge", "Ge", "Ge", "Ge", "Ge", "Ge", "Ge", "Ge", "Ge", "Ge", "Ge", "Ge", "Ge", "Ge", "Ge", "Ge", "Ge", "Ge", "Ge", "Ge", "Ge", "Ge", "Ge", "Ge", "Ge", "Ge", "Ge", "Ge", "Zn", "Se", "Zn", "Se", "Zn", "Se", "Zn", "Se", "Zn", "Se", "Zn", "Se", "Zn", "Se", "Zn", "Se", "Zn", "Se", "Zn", "Se", "Zn", "Se", "Zn", "Se", "Zn", "Se", "Zn", "Se", "Zn", "Se", "Cd", "Se", "Zn", "Se", "Zn", "Se", "Zn", "Se", "Zn", "Se", "Zn", "Se", "Zn", "Se", "Zn", "Se", "Zn", "Se", "Zn", "Se", "Zn", "Se", "Zn", "Se", "Zn", "Se", "Zn", "Se", "Zn", "Se", "Zn", "Se", "Cd", "Se"], "positions_A": [[8.016, 0.066, 1.117], [8.0, 1.604, 3.018], [1.998, 3.01, 3.054], [1.998, 4.247, 0.964], [7.988, 0.148, 4.994], [7.991, 1.569, 6.989], [1.998, 2.984, 7.018], [1.998, 4.414, 5.038], [7.991, 0.158, 8.987], [7.991, 1.568, 10.982], [1.997, 2.978, 11.011], [1.998, 4.393, 9.015], [7.99, 0.177, 12.985], [7.991, 1.461, 15.058], [1.997, 2.857, 14.891], [1.997, 4.413, 12.999], [8.003, 5.653, 1.105], [7.992, 7.237, 2.985], [1.998, 8.65, 3.006], [1.998, 9.935, 0.929], [7.986, 5.815, 4.99], [7.988, 7.222, 6.994], [1.998, 8.631, 7.015], [1.998, 10.038, 5.016], [7.991, 5.804, 8.987], [7.99, 7.216, 10.982], [1.997, 8.628, 11.011], [1.998, 10.045, 9.011], [7.991, 5.823, 12.986], [7.988, 7.114, 15.054], [1.997, 8.506, 14.894], [1.997, 10.066, 13.001], [3.97, 0.066, 1.117], [3.986, 1.604, 3.018], [5.993, 3.001, 3.01], [5.993, 4.276, 0.928], [3.998, 0.148, 4.994], [3.995, 1.569, 6.989], [5.993, 2.982, 7.011], [5.993, 4.395, 5.015], [3.994, 0.158, 8.987], [3.994, 1.568, 10.982], [5.993, 2.979, 11.01], [5.993, 4.393, 9.01], [3.995, 0.177, 12.985], [3.994, 1.461, 15.058], [5.992, 2.856, 14.898], [5.992, 4.413, 13.002], [3.983, 5.653, 1.105], [3.994, 7.237, 2.985], [5.993, 8.65, 3.043], [5.993, 10.027, 1.045], [4.0, 5.815, 4.99], [3.997, 7.222, 6.994], [5.993, 8.632, 7.037], [5.993, 10.034, 5.045], [3.995, 5.804, 8.987], [3.995, 7.216, 10.982], [5.993, 8.629, 11.012], [5.993, 10.049, 9.022], [3.994, 5.823, 12.986], [3.997, 7.114, 15.054], [5.992, 8.508, 14.879], [5.992, 10.067, 12.995], [0.001, -0.026, 16.931], [0.007, 1.275, 19.014], [1.997, 2.664, 18.972], [1.997, 4.16, 17.009], [0.026, -0.113, 21.01], [-0.002, 1.256, 23.035], [1.997, 2.663, 23.007], [1.997, 4.04, 20.981], [-0.002, 5.639, 16.935], [7.99, 6.904, 19.047], [1.997, 8.307, 19.017], [1.997, 9.789, 17.031], [0.019, 5.461, 21.012], [0.101, 6.809, 23.034], [1.997, 8.326, 23.012], [1.997, 9.739, 21.01], [3.993, -0.026, 16.931], [3.987, 1.275, 19.014], [5.992, 2.662, 19.004], [5.992, 4.15, 17.025], [3.969, -0.113, 21.01], [3.997, 1.256, 23.035], [5.993, 2.675, 23.012], [5.992, 4.077, 21.003], [3.996, 5.639, 16.935], [3.994, 6.904, 19.046], [5.992, 8.302, 18.963], [5.992, 9.791, 16.996], [3.976, 5.461, 21.012], [3.894, 6.809, 23.034], [5.993, 8.338, 22.97], [5.992, 9.843, 20.847], [0.022, -0.122, 25.061], [0.01, 1.286, 27.052], [1.998, 2.674, 27.019], [1.998, 4.05, 25.024], [0.022, -0.141, 29.034], [-0.0, 1.313, 31.049], [1.998, 2.798, 31.146], [1.998, 4.041, 29.018], [0.018, 5.47, 25.066], [7.993, 6.904, 27.051], [1.998, 8.326, 27.019], [1.998, 9.733, 25.018], [0.018, 5.448, 29.025], [0.098, 6.869, 31.037], [1.998, 8.453, 31.134], [1.998, 9.727, 29.021], [3.973, -0.122, 25.061], [3.986, 1.286, 27.052], [5.993, 2.679, 27.017], [5.993, 4.083, 25.018], [3.974, -0.141, 29.034], [3.996, 1.313, 31.049], [5.993, 2.803, 31.13], [5.993, 4.073, 29.017], [3.978, 5.47, 25.066], [3.993, 6.903, 27.051], [5.993, 8.313, 27.013], [5.993, 9.821, 25.107], [3.978, 5.448, 29.025], [3.898, 6.869, 31.037], [5.993, 8.47, 31.153], [5.993, 9.816, 28.912]]}, "run_times": ["r²SCAN+rVV10 relaxation of a strained layer in VASP, 2 runs (4 to 32 atoms): 65 to 1,945 s each on 16 vCPUs (Intel Xeon).", "r²SCAN and HSE06 levels of a strained layer in VASP, 2 runs (4 to 32 atoms): 246 to 1,311 s each on 16 vCPUs (Intel Xeon).", "r²SCAN levels of a strained layer, without and with spin–orbit coupling, in VASP, 2 runs (4 to 32 atoms): 62 to 875 s each on 16 vCPUs (Intel Xeon).", "r²SCAN relaxation of the superlattice in VASP (128 atoms): 3,281 s on 60 vCPUs (AMD EPYC)."]}